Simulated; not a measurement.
{"formula": "SrBi4Fe5O15", "space_group": "P1", "property": "magnetic ordering temperature, exchange couplings and magnons", "method": {"name": "r²SCAN linear response, with a classical Monte Carlo", "program": "The DFT code and UppASD 6.0.2"}, "notes": ["These values belong to the calculated collinear order, which may well not be the real one, and another order would have others.", "The spins are turned slightly, with all the electrons free to relax, and the energy is mapped on E = −Σ J e·e over pairs of unit vectors, so a positive J favours parallel spins.", "The response leaves out the U with which the crystal was relaxed.", "The model leaves out anisotropy, which can hold a collinear order against a small gain.", "The Curie–Weiss temperature is much rougher than an ordering temperature, and can have the wrong sign where couplings compete.", "A coupling's neighbours are the number of such pairs that an atom of its first site has, on average.", "An element's sites are numbered as they come in the structure.", "The values leave out spin–orbit coupling.", "The remaining notes are on the crystal's structure and ground state.", "In our tests on oxides, the gap in r²SCAN with a U missed measured ones by 0.5 eV on average, and was about as often too wide as too narrow.", "r²SCAN+U can choose the wrong magnetic order, or give one to a crystal that really has none."], "caution": "Some of these results are doubtful; see the notes after them.", "values": {"curie_temperature_K": null, "mean_field_temperature_K": null, "curie_weiss_temperature_K": -614, "model_keeps_the_order": false, "magnon_bandwidth_meV": null, "mean_spins_with_what_they_induce_μB": {"Fe1": 4.74, "Fe2": 4.77, "Fe3": 4.06, "Fe4": 4.78, "Fe5": 4.68}, "chief_couplings": [{"pair": "Fe1–Fe3", "distance_Å": 3.67, "neighbours": 1, "spins": "opposed", "J_meV": -37.6}, {"pair": "Fe1–Fe3", "distance_Å": 3.77, "neighbours": 1, "spins": "opposed", "J_meV": -28.7}, {"pair": "Fe2–Fe4", "distance_Å": 3.74, "neighbours": 1, "spins": "opposed", "J_meV": -42.6}, {"pair": "Fe2–Fe4", "distance_Å": 3.84, "neighbours": 1, "spins": "opposed", "J_meV": -42.4}, {"pair": "Fe3–Fe5", "distance_Å": 3.75, "neighbours": 1, "spins": "parallel", "J_meV": -1.1}, {"pair": "Fe2–Fe5", "distance_Å": 3.75, "neighbours": 1, "spins": "opposed", "J_meV": -45.5}, {"pair": "Fe2–Fe5", "distance_Å": 3.81, "neighbours": 1, "spins": "opposed", "J_meV": -40.7}, {"pair": "Fe1–Fe4", "distance_Å": 3.78, "neighbours": 2, "spins": "opposed", "J_meV": -44.8}, {"pair": "Fe2–Fe3", "distance_Å": 4.53, "neighbours": 1, "spins": "opposed", "J_meV": -11.7}, {"pair": "Fe1–Fe5", "distance_Å": 4.61, "neighbours": 1, "spins": "opposed", "J_meV": -8.1}]}, "structure": {"cell": {"a": 5.346, "b": 7.036, "c": 9.986, "alpha": 113.95, "beta": 102.93, "gamma": 91.6}, "sites": [["Sr", "1a", 0.0057, -0.0076, 0.0233], ["Bi", "1a", 0.2543, 0.798, 0.4465], ["Bi", "1a", 0.452, 0.5977, 0.8583], ["Bi", "1a", 0.6413, 0.3804, 0.2525], ["Bi", "1a", 0.8501, 0.1722, 0.646], ["Fe", "1a", 0.181, 0.287, 0.4118], ["Fe", "1a", 0.3929, 0.0927, 0.8195], ["Fe", "1a", 0.5696, 0.9025, 0.2094], ["Fe", "1a", 0.7805, 0.6878, 0.6175], ["Fe", "1a", 0.9852, 0.4941, 1.0217], ["O", "1a", 0.0187, 0.3988, 0.1704], ["O", "1a", 0.0593, 0.9148, 0.6669], ["O", "1a", 0.1462, 0.302, 0.87], ["O", "1a", 0.2263, 0.1839, 0.5588], ["O", "1a", 0.2712, 0.7133, 0.0786], ["O", "1a", 0.3691, 0.123, 0.2647], ["O", "1a", 0.4468, 0.5268, 0.4688], ["O", "1a", 0.4744, -0.0159, 0.9614], ["O", "1a", 0.5606, 0.9238, 0.6603], ["O", "1a", 0.6236, 0.8388, 0.3798], ["O", "1a", 0.657, 0.3255, 0.8697], ["O", "1a", 0.7485, 0.7151, 0.0731], ["O", "1a", 0.8219, 0.636, 0.7882], ["O", "1a", 0.8452, 0.1138, 0.2631], ["O", "1a", 0.9403, 0.5027, 0.4647]], "relaxed_in": "r²SCAN+U (U = 2.5 eV on Fe)", "starting_structure": "a calculated one from the Materials Project"}, "ground_state": {"method": "r²SCAN+U", "program": "dft", "energy_above_hull_meV_per_atom": 37, "magnetic_order": "ferrimagnetic"}, "notes_on_the_results": {"notes": ["In this calculation it is an insulator, with a gap of 0.59 eV. That is judged on a k-mesh, between whose points so narrow a gap may close. The moments on O1 (0.29 μB), O4 (0.26 μB), O5 (0.14 μB), O8 (0.27 μB), O10 (0.28 μB), O12 (0.10 μB) and O13 (0.26 μB) count as induced, and not as spins. Induced moments are by Hirshfeld's partitioning.", "All of one atom's couplings add up to: Fe1 +169, Fe2 +179, Fe3 +78.8, Fe4 +172, Fe5 +94.6 meV. In such a sum each counts as positive where it favours this order. The model fades them out between 7 and 14 Å, and each sum is of the faded ones, though the chief couplings are given whole. In the model, parallel spins lie 147 meV per spin above this order, with the structure held.", "Cooled in UppASD, the model ends in another collinear order, 1.6 meV per spin below this order. That gain is 2.3% of the cooled state's energy. In that state the Fe3–Fe5 pairs at 3.82 Å that are parallel in this order have a mean cosine of −1.00, and the Fe4–Fe5 pairs at 4.68 Å that are parallel in this order have a mean cosine of −1.00.", "In a classical Monte Carlo (UppASD) the cooled state orders at 252 K, against 582 K in mean field. Since that state isn't the collinear order that was calculated, neither of its temperatures is given as a value. Couplings from small turns may not hold so far from the calculated order, so they suggest only that turning some spins would lower it. In one direction the order has next to no stiffness, so the Monte Carlo's figure depends much on the shape of the sample that was simulated, and isn't given as a value. In a ferrimagnet the Curie–Weiss temperature describes only the susceptibility far above the transition, and says little about the transition itself.", "The response is on a k-mesh of 84 points, with a smearing of 0.05 eV.", "With the same couplings, quantum spins that all had one S would have mean-field and Curie–Weiss temperatures (S + 1)/S times as large as these classical ones. But the model's moments differ in size, and if the real spins do too, no such factor holds.", "For Cr, Mn, Fe and Ni, r²SCAN's couplings are usually too strong (judging by Alaei et al., arXiv:2504.15764). Classical spins order too low, which partly hides that in the temperature.", "The remaining notes are on the crystal's structure and ground state.", "The crystal's relaxation moved far from the starting structure."]}, "run_times": {"this_property": ["r²SCAN single point (25 atoms, 54 k-points, spin-polarised, light settings): 45 s on 16 vCPUs (AMD EPYC).", "r²SCAN single point with exchange couplings (25 atoms, 84 k-points, spin-polarised): 7.3 min on 16 vCPUs (Intel Xeon).", "UppASD, classical Heisenberg Monte Carlo temperature scan with the model's ground state (5 spins and 406 couplings per cell, supercells of some thousands of spins): 3.9 min on 2 vCPUs (AMD EPYC).", "Together these used 2.3 vCPU-hours."]}}